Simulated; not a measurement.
{"formula": "Na2SbF6", "space_group": "P4_2/mnm", "property": "band gap", "method": {"name": "HSE06, without phonons or spin–orbit coupling, but for the values that name the coupling", "program": "dft", "known_error": "We have no test on such magnets, and in our tests on 44 magnetic insulators of 3d metals HSE06 missed the measured gap by 0.7 eV on average."}, "notes": ["Whether the gap is direct is judged in the zone of the magnetic cell, which is twice as large as the crystal's primitive cell and folds its bands.", "That is with the moments along c, and is only an estimate, since a magnet's band edges may be other states in the two methods.", "The remaining notes are on the crystal's structure and ground state.", "r²SCAN can choose the wrong magnetic order, or give one to a crystal that really has none."], "caution": "The crystal's structure or ground state is in some doubt; see the notes after the results.", "structure": {"cell": {"a": 5.096, "c": 10.254}, "sites": [["Na", "4e", 0, 0, 0.3356], ["Sb", "2a", 0, 0, 0], ["F", "4f", 0.2833, 0.2833, 0], ["F", "8j", 0.3123, 0.3123, 0.3508]], "relaxed_in": "r²SCAN", "starting_structure": "a calculated one from the Alexandria database"}, "values": {"band_gap_eV": 1.4, "gap_type": "indirect", "least_direct_gap_eV": 1.46, "band_gap_with_spin_orbit_eV": 1.4, "sizes_of_the_largest_moments_within_atomic_spheres_μB": {"Sb": 0.18}}, "ground_state": {"method": "r²SCAN", "program": "dft", "energy_above_hull_meV_per_atom": 104, "band_gap_eV": 0.51, "band_gap_with_spin_orbit_eV": 0.51, "magnetic_order": "antiferromagnetic"}, "notes_on_the_results": {"notes": ["Spin–orbit coupling doesn't change the gap in r²SCAN on this structure, and so is taken not to change HSE06's.", "The remaining notes are on the crystal's structure and ground state.", "By the formula's charges, its Sb has a partly filled s shell, so in the real crystal those ions may split into two valences, and have no moments. In our tests the lowest forms of BaBiO₃, SrBiO₃ and BiO₂ had two Bi sites and no moments."]}, "run_times": {"this_property": ["HSE06 single point with band energies (36 atoms, 18 k-points, bands at 8 k-points, spin-polarised): 25 s on 32 vCPUs (AMD EPYC)."]}}